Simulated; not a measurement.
{"formula": "FeNi3Zn", "space_group": "C2/m", "property": "band gap", "method": {"name": "HSE06, without phonons or spin–orbit coupling", "program": "dft", "known_error": "In our tests HSE06 closed several narrow gaps, of up to 0.3 eV, and an optical one of 0.75 eV. A zero can also be false where the real crystal has a lower symmetry."}, "notes": ["The remaining notes are on the crystal's structure and ground state.", "r²SCAN puts the magnetic metals Cr, Fe and Co too low in energy beside many of their compounds, so one that has been made can seem unstable, most of all where that element is among its competing phases.", "r²SCAN can give a metal moments that are too large, or that the real one lacks, and can choose the wrong order."], "values": {"band_gap_eV": 0.0}, "structure": {"cell": {"a": 12.582, "b": 3.612, "c": 4.994, "beta": 98.17}, "sites": [["Fe", "4i", 0.099, 0, 0.038], ["Ni", "4i", 0.0975, 0, 0.5442], ["Ni", "4i", 0.3016, 0, 0.1493], ["Ni", "4i", 0.4996, 0, 0.254], ["Zn", "4i", 0.2999, 0, 0.6514]], "relaxed_in": "r²SCAN", "starting_structure": "a calculated one from the Alexandria database"}, "ground_state": {"method": "r²SCAN", "program": "dft", "energy_above_hull_meV_per_atom": 65, "band_gap_eV": 0.0, "magnetic_order": "ferromagnetic"}, "notes_on_the_results": {"notes": ["Neither spin has a gap at the Fermi level in HSE06.", "HSE06's result is from a start with a U on the d or f orbitals (but none in the result), which ends 2 meV per atom below the usual start, with no atom moved."]}, "run_times": {"this_property": ["HSE06 single point with band energies, 2 runs (10 atoms, 144 k-points, bands at 12 k-points, spin-polarised): 69 s to 2.2 min each on 16 vCPUs (AMD EPYC).", "HSE06 single point (10 atoms, 144 k-points, spin-polarised): 62 s on 16 vCPUs (AMD EPYC).", "Together these used 71 vCPU-minutes."]}}